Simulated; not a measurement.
{"material": "amorphous Si₇₉La₁₁Al₁₀ oxynitride with 55% N", "family": "silicate glasses and oxynitrides", "design": {"base": "Si", "second": "Al", "second_percent": 10, "third": "La", "third_percent": 11, "fourth": null, "fourth_percent": 0, "nitrogen": 55}, "nominal_atomic_percent": {"Al": 4.02, "La": 4.42, "N": 32.88, "O": 26.9, "Si": 31.77}, "method": "One cell of this glass, which learned potentials quenched from the melt and DFT then relaxed. One cell's values scatter about the glass's. Springs kept the hot anions from pairing. So fast a quench leaves more disorder than a real glass has, and the composition may really crystallise or unmix. VASP then calculated the cells in r²SCAN+rVV10 at one k-point, without spin. A cell counts as relaxed if no force is over 0.15 eV/Å. A learned potential proposes how the ions follow a strain or a field, and directions in which it slides are pinned. That can leave one cell's modulus a fifth too high. The moduli are Voigt's averages, an upper bound. Neighbours are counted within 1.32 times the cation's usual distance to its three nearest anions, and their means are over the cations. The mean bond length averages each kind of bond's median. The formation energy is from the elements' crystals and molecules, whose runs had their own cutoff and k-meshes, with no correction. ε∞ and the Born charges are plain r²SCAN's. The spectrum is VASP's r²SCAN+U, with a U of 3 eV on La's 4f shell, in Dudarev's form. It is of independent electrons on a 2×2×2 mesh, with the empty bands raised by HSE06's shift from r²SCAN+U's levels. Tauc's line is fitted where α is 30,000 to 200,000 per cm, and no gap is given where it ends well below the cells' lowest transitions. The index is at 633 nm, from ε∞ in a finite field, with that spectrum's dispersion.", "check_against_measurements": {"summary": "Against measurements on dense films and bulk glasses of oxides and oxynitrides, this method's mean error, and its root-mean-square error in a change, were: density 1% low and 5% (45 cases); Young's modulus 18% low and 21% (29 cases); index 1% high and 3% (34 cases); dielectric constant κ 3% low and 37% (76 cases); Tauc gap 13% low and 23% (31 cases, and 1 with no value). Over amorphous materials of all sorts, they were 1% high and 2% for 50 bond lengths, and 1% high and 13% for 53 coordination numbers. No formation energy or thermal conductivity was compared. Those cases had no U on La, so the Tauc gap and the index with it haven't been compared with measurements.", "properties": {"density": {"bar": "met", "least_change_taken_as_resolved": "12%"}, "Young's modulus": {"bar": "missed, with an error in a change of 21% (23% among films), against a bar of 11% and 64% for predicting no change", "least_change_taken_as_resolved": "26%"}, "refractive index": {"bar": "missed, with an error in a change of 4.1% among films, against a bar of 3.5% and 19% for predicting no change", "least_change_taken_as_resolved": "7%"}, "dielectric constant κ": {"bar": "missed, with an error in a change of 37% (45% among films), against a bar of 15% and 90% for predicting no change", "least_change_taken_as_resolved": "45%"}, "Tauc gap": {"bar": "missed, with an error in a change of 23%, against a bar of 9% and 39% for predicting no change", "least_change_taken_as_resolved": "26%"}, "mean bond length": {"bar": "missed, with an error in a change of 2.7% among films, against a bar of 2% and 22% for predicting no change", "least_change_taken_as_resolved": "4%"}, "mean coordination number": {"bar": "missed, with an error in a change of 13% (15% among films), against a bar of 10% and 69% for predicting no change", "least_change_taken_as_resolved": "17%"}}}, "atoms_in_the_cell": {"Al": 4, "La": 4, "N": 32, "O": 26, "Si": 31}, "density_g_per_cm3": 3.432, "youngs_modulus_gpa": 160.458, "mean_coordination": 4.385, "mean_bond_length_angstrom": 1.876, "formation_energy_ev_per_atom": -1.997, "static_dielectric_constant": 10.021, "refractive_index": 1.891, "tauc_gap_ev": 4.879, "bulk_modulus_gpa": 92.187, "shear_modulus_gpa": 66.31, "electronic_dielectric_constant": 3.491, "hse06_gap_between_levels_at_gamma_ev": 4.616, "failures": [], "structure_from_the_learned_potential": {"cubic_cell_side_angstrom": 10.523, "positions_angstrom": {"Al": [[9.939, 9.329, 3.81], [9.748, 6.932, 5.984], [7.479, 10.034, 2.233], [6.457, 1.296, 8.33]], "La": [[3.223, 8.973, 2.805], [2.31, 9.356, 6.678], [3.191, 2.906, 4.641], [2.945, 5.521, 7.703]], "N": [[10.187, 8.298, 10.342], [0.041, 1.745, 7.938], [9.143, 9.229, 1.93], [8.503, 5.65, 5.128], [2.004, 1.414, 2.998], [7.364, 0.294, 4.835], [2.232, 6.853, 3.217], [2.78, 0.65, 8.131], [7.952, 2.913, 3.653], [5.815, 3.292, 1.587], [9.844, 0.651, 4.006], [6.635, 8.968, 6.593], [10.143, 6.784, 7.848], [4.457, 6.875, 9.704], [1.637, 1.16, 5.696], [2.017, 7.885, 8.665], [5.164, 6.214, 1.802], [9.036, 2.735, 5.761], [1.095, 4.671, 1.414], [9.154, 8.553, 5.261], [5.295, 1.291, 6.729], [6.464, 4.871, 9.99], [5.113, 2.359, 9.15], [6.05, 9.021, 1.527], [2.52, 6.961, 0.75], [6.034, 10.09, 9.256], [5.034, 1.461, 3.793], [1.245, 4.648, 9.166], [8.549, 4.063, 1.343], [7.174, 1.201, 1.772], [7.807, 6.825, 0.96], [3.708, 4.414, 0.056]], "O": [[0.188, 9.517, 8.044], [2.875, 2.941, 7.296], [10.358, 2.308, 1.632], [8.542, 10.486, 7.277], [1.222, 9.546, 4.001], [2.683, 5.11, 5.419], [6.257, 4.927, 3.823], [9.479, 4.286, 7.722], [3.698, 9.247, 0.106], [10.232, 4.205, 3.617], [10.373, 6.867, 2.083], [4.817, 9.611, 4.92], [6.767, 7.366, 8.694], [7.96, 2.185, 8.31], [9.316, 5.541, 9.982], [3.493, 7.668, 5.309], [3.742, 4.241, 2.951], [9.31, 0.256, 9.91], [4.553, 8.363, 7.463], [2.019, 2.38, 0.291], [5.175, 5.261, 7.697], [0.933, 0.017, 0.969], [4.658, 0.714, 1.097], [7.042, 7.422, 3.385], [5.848, 6.798, 5.497], [0.984, 7.05, 5.618]], "Si": [[6.455, 7.368, 1.851], [1.01, 0.737, 4.199], [9.307, 7.609, 1.12], [10.202, 3.889, 2.001], [8.543, 1.569, 4.564], [3.977, 6.03, 0.579], [5.504, 1.577, 2.198], [10.063, 9.868, 0.502], [10.267, 5.288, 8.696], [5.249, 3.597, 10.295], [1.665, 1.672, 7.319], [5.166, 8.224, 5.869], [9.745, 0.289, 8.324], [6.077, 8.771, 8.162], [7.957, 5.247, 0.254], [1.288, 1.558, 1.492], [1.396, 6.297, 1.899], [7.0, 6.216, 4.533], [5.792, 6.075, 8.906], [2.307, 6.555, 4.823], [8.899, 4.045, 4.616], [8.036, 9.597, 5.963], [4.044, 1.774, 7.901], [3.08, 7.899, 9.913], [7.577, 2.851, 2.022], [5.214, 9.926, 0.238], [9.207, 2.744, 7.436], [5.629, 0.606, 5.147], [5.206, 4.686, 2.628], [1.957, 4.005, 0.035], [0.322, 8.012, 8.769]]}}, "structure_relaxed_by_dft": {"cubic_cell_side_angstrom": 10.508, "positions_angstrom": {"Al": [[9.932, 9.302, 3.812], [9.738, 6.921, 5.98], [7.461, 10.022, 2.278], [6.45, 1.289, 8.317]], "La": [[3.218, 8.978, 2.751], [2.297, 9.344, 6.646], [3.21, 2.902, 4.658], [2.94, 5.531, 7.702]], "N": [[10.179, 8.284, 10.334], [0.032, 1.747, 7.93], [9.13, 9.216, 1.941], [8.493, 5.644, 5.125], [2.021, 1.394, 2.992], [7.349, 0.275, 4.798], [2.261, 6.844, 3.204], [2.771, 0.645, 8.117], [7.951, 2.906, 3.643], [5.806, 3.291, 1.58], [9.836, 0.641, 4.001], [6.608, 8.968, 6.577], [10.13, 6.779, 7.839], [4.448, 6.86, 9.673], [1.635, 1.167, 5.69], [2.013, 7.88, 8.637], [5.163, 6.2, 1.787], [9.023, 2.727, 5.752], [1.1, 4.661, 1.408], [9.141, 8.536, 5.26], [5.286, 1.291, 6.719], [6.457, 4.861, 9.974], [5.103, 2.35, 9.14], [6.026, 9.015, 1.546], [2.52, 6.976, 0.745], [6.04, 10.081, 9.248], [5.035, 1.472, 3.795], [1.239, 4.642, 9.151], [8.543, 4.046, 1.329], [7.155, 1.195, 1.769], [7.796, 6.814, 0.967], [3.696, 4.409, 0.046]], "O": [[0.177, 9.512, 8.033], [2.867, 2.947, 7.293], [10.352, 2.293, 1.637], [8.509, 10.471, 7.273], [1.231, 9.528, 4.012], [2.658, 5.096, 5.415], [6.26, 4.919, 3.813], [9.455, 4.293, 7.7], [3.701, 9.246, 0.097], [10.221, 4.203, 3.613], [10.364, 6.846, 2.091], [4.79, 9.599, 4.909], [6.769, 7.356, 8.674], [7.947, 2.185, 8.306], [9.306, 5.546, 9.97], [3.492, 7.642, 5.328], [3.74, 4.231, 2.956], [9.291, 0.257, 9.909], [4.537, 8.361, 7.463], [2.016, 2.364, 0.276], [5.174, 5.243, 7.673], [0.948, 10.506, 0.968], [4.634, 0.719, 1.104], [7.026, 7.42, 3.388], [5.835, 6.789, 5.493], [0.985, 7.053, 5.608]], "Si": [[6.443, 7.363, 1.851], [1.014, 0.739, 4.192], [9.298, 7.591, 1.125], [10.191, 3.878, 1.995], [8.535, 1.561, 4.552], [3.971, 6.026, 0.57], [5.492, 1.582, 2.197], [10.046, 9.852, 0.514], [10.249, 5.285, 8.681], [5.239, 3.592, 10.278], [1.655, 1.668, 7.316], [5.14, 8.212, 5.865], [9.718, 0.299, 8.319], [6.071, 8.763, 8.153], [7.947, 5.24, 0.255], [1.3, 1.545, 1.49], [1.407, 6.287, 1.897], [6.992, 6.209, 4.535], [5.795, 6.062, 8.882], [2.306, 6.547, 4.812], [8.884, 4.04, 4.611], [8.019, 9.579, 5.949], [4.035, 1.769, 7.894], [3.082, 7.901, 9.884], [7.571, 2.839, 2.014], [5.217, 9.925, 0.243], [9.19, 2.746, 7.427], [5.618, 0.604, 5.14], [5.203, 4.68, 2.621], [1.955, 3.991, 0.026], [0.323, 8.009, 8.756]]}}, "run_times": ["melt and quench on the learned potential PET-MAD-S 1.6 (with VASP's single points, to correct its pressure), 6 runs (97 to 102 atoms): 2,777 to 3,443 s each on 4 vCPUs (Intel Xeon).", "r²SCAN+rVV10 relaxation in VASP, 6 runs (97 to 102 atoms): 257 to 585 s each on 16 vCPUs (AMD EPYC, Intel Xeon).", "r²SCAN response to a field in VASP, 4 runs (97 to 102 atoms): 918 to 1,792 s each on 16 vCPUs (AMD EPYC, Intel Xeon).", "r²SCAN+rVV10 force constants in VASP, 4 runs (97 to 102 atoms): 399 to 757 s each on 16 vCPUs (AMD EPYC, Intel Xeon).", "r²SCAN+rVV10 elastic constants in VASP, 6 runs (97 to 102 atoms): 626 to 966 s each on 16 vCPUs (AMD EPYC, Intel Xeon).", "HSE06 levels in VASP, 4 runs (97 to 102 atoms): 118 to 230 s each on 16 vCPUs (AMD EPYC, Intel Xeon).", "r²SCAN+U levels in VASP, 4 runs (97 to 102 atoms): 114 to 208 s each on 4 vCPUs (AMD EPYC).", "r²SCAN+U optical spectrum in VASP, 4 runs (97 to 102 atoms): 513 to 821 s each on 16 vCPUs (AMD EPYC, Intel Xeon)."]}